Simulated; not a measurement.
{"formula": "CsUF6", "space_group": "R-3", "property": "phonon spectrum", "method": {"name": "harmonic phonons by finite displacements in r²SCAN+U", "program": "The DFT code for the forces and phonopy 4.13 for the interpolation, with our own scripts for the force constants and sums", "known_error": "In our tests of r²SCAN on magnetic insulators, mostly with a U, the highest optical frequency at Γ, without any longitudinal shift, was typically 1% from the measured one and at worst 35% (17 crystals), and the entropy, which lacks the spins' part, up to 22% too low (4)."}, "notes": ["The force constants are from frozen waves at 4 distinct wavevectors, on a superlattice that is at least 10 Å across.", "The LO–TO splitting is from Born charges and ε∞ found by perturbation theory with PBEsol+U, on the crystal as relaxed in PBEsol+U, with a U of 4 eV on uranium, so the longitudinal modes and the highest frequency are less sure than the rest.", "The sums over the modes are given whether or not the crystal survives to each temperature, and leave out anharmonicity, thermal expansion and the spins' part.", "An instability between the calculated wavevectors could be missed, as could a weak one to a uniform strain.", "The Debye temperature is that of a Debye spectrum with the same mean frequency, and can lie far from the usual one, which rests on the sound waves.", "A negative frequency is an imaginary one.", "Wavevectors q are in the reciprocal axes of the conventional cell.", "The vibrations are calculated without spin–orbit coupling, which can shift them with such heavy atoms.", "The remaining notes are on the crystal's structure and ground state.", "The ground state's moments on uranium are the spins alone, without the orbital moments that spin–orbit coupling brings. The real moments on uranium, and their order, may be quite different, or they may vanish.", "In our tests on UO₂, CeO₂ and CeF₃, the gap in r²SCAN+U was about 1 to 3 eV too narrow (against the measured gaps in Chen and Kaltsoyannis, J. Phys. Chem. C 126, 11426, 2022; Lukens et al., Chemical Science, 2023; and Itoh et al., Journal of Luminescence, 2009).", "With spin–orbit coupling a gap in r²SCAN+U is usually too narrow, so it needn't be nearer the real one than the gap without.", "r²SCAN+U can choose the wrong magnetic order, or give one to a crystal that really has none."], "caution": "Some of these results are doubtful; see the notes after them.", "values": {"has_imaginary_modes": false, "highest_frequency_cm-1": 598, "optical_frequencies_at_gamma_cm-1": [62, 66, 66, 86, 86, 96, 139, 139, 142, 157, 157, 174, 187, 210, 210, 453, 453, 493, 493, 493, 596], "frequencies_at_zone_boundary_cm-1": {"q = (0, 1/2, 1)": [19, 28, 43, 55, 57, 65, 72, 76, 86, 135, 138, 148, 165, 175, 181, 191, 206, 209, 449, 475, 487, 516, 526, 598], "q = (0, 0, 3/2)": [37, 37, 42, 50, 50, 56, 73, 73, 85, 138, 138, 143, 179, 179, 189, 189, 196, 204, 466, 466, 505, 505, 513, 598], "q = (1/2, 0, 1/2)": [38, 40, 46, 46, 52, 65, 66, 84, 93, 136, 141, 146, 159, 180, 185, 189, 195, 213, 446, 458, 490, 497, 561, 597]}, "dispersion_cm-1": {"(ζ, 0, 0)": {"ζ = 0": [0, 0, 0, 62, 66, 78, 86, 86, 96, 139, 142, 146, 157, 170, 174, 187, 210, 210, 453, 453, 493, 493, 561, 596], "ζ = 3/8*": [19, 30, 43, 59, 62, 66, 76, 82, 89, 140, 143, 146, 159, 172, 177, 194, 204, 210, 447, 456, 494, 504, 552, 596], "ζ = 3/4*": [27, 31, 38, 49, 57, 65, 68, 75, 85, 140, 144, 146, 159, 175, 186, 192, 203, 208, 452, 457, 498, 514, 531, 597], "ζ = 9/8*": [17, 30, 32, 52, 56, 66, 71, 73, 84, 141, 145, 146, 164, 171, 184, 195, 202, 207, 451, 457, 503, 516, 526, 598], "ζ = 3/2": [19, 28, 43, 55, 57, 65, 72, 76, 86, 135, 138, 148, 165, 175, 181, 191, 206, 209, 449, 475, 487, 516, 526, 598]}, "(ζ, ζ, 0)": {"ζ = 0": [0, 0, 0, 62, 66, 78, 86, 86, 96, 139, 142, 146, 157, 170, 174, 187, 210, 210, 453, 453, 493, 493, 561, 596], "ζ = 1/6*": [13, 26, 35, 61, 64, 68, 79, 84, 91, 141, 143, 146, 159, 172, 174, 191, 206, 211, 448, 455, 493, 502, 555, 595], "ζ = 1/4*": [18, 34, 47, 57, 60, 65, 73, 81, 89, 141, 142, 145, 159, 174, 178, 195, 202, 211, 447, 458, 492, 508, 548, 596], "ζ = 1/3*": [20, 38, 44, 55, 62, 65, 67, 78, 87, 139, 140, 146, 160, 174, 184, 192, 202, 210, 447, 464, 490, 512, 539, 597], "ζ = 1/2": [19, 28, 43, 55, 57, 65, 72, 76, 86, 135, 138, 148, 165, 175, 181, 191, 206, 209, 449, 475, 487, 516, 526, 598]}, "(0, 0, ζ)": {"ζ = 0": [0, 0, 0, 66, 66, 78, 86, 86, 96, 139, 139, 142, 157, 157, 187, 191, 210, 210, 453, 453, 493, 493, 565, 596], "ζ = 3/8*": [-15, -15, 26, 66, 66, 69, 81, 81, 92, 142, 142, 145, 156, 156, 183, 195, 208, 208, 448, 448, 502, 502, 557, 597], "ζ = 3/4*": [-9, -9, 38, 60, 60, 61, 73, 73, 85, 145, 145, 148, 160, 160, 181, 204, 204, 204, 447, 447, 510, 510, 539, 598], "ζ = 9/8*": [26, 26, 33, 53, 53, 65, 72, 72, 84, 142, 142, 145, 170, 170, 187, 196, 196, 208, 458, 458, 508, 508, 521, 598], "ζ = 3/2": [37, 37, 42, 50, 50, 56, 73, 73, 85, 138, 138, 143, 179, 179, 189, 189, 196, 204, 466, 466, 505, 505, 513, 598]}}, "density_of_states": {"bin_width_cm-1": 40, "percent_of_modes": [9, 22, 6, 15, 15, 7, 0, 0, 0, 0, 0, 8, 9, 4, 4]}, "mean_frequency_cm-1": 213, "mean_frequency_by_element_cm-1": {"Cs": 58, "U": 127, "F": 253}, "debye_temperature_of_the_mean_frequency_K": 408, "widest_gap_cm-1": 232, "branch_groups": [{"branches": 9, "range_cm-1": [0, 96], "kinetic_energy_percent": {"F": 43, "Cs": 33, "U": 24}}, {"branches": 3, "range_cm-1": [135, 149], "kinetic_energy_percent": {"F": 96}}, {"branches": 6, "range_cm-1": [156, 213], "kinetic_energy_percent": {"F": 95}}, {"branches": 2, "range_cm-1": [445, 475], "kinetic_energy_percent": {"F": 99}}, {"branches": 3, "range_cm-1": [487, 565], "kinetic_energy_percent": {"F": 85, "U": 15}}, {"branches": 1, "range_cm-1": [595, 598], "kinetic_energy_percent": {"F": 100}}], "zero_point_energy_meV_per_atom": 39.6, "vibrational_free_energy_meV_per_atom": {"50 K": 38, "100 K": 32, "200 K": 9, "298 K": -23, "600 K": -163, "1000 K": -408}, "vibrational_entropy_J_per_K_mol_atoms": {"50 K": 7.2, "100 K": 15.6, "200 K": 27.6, "298 K": 35.9, "600 K": 52.1, "1000 K": 64.6}, "isochoric_heat_capacity_J_per_K_mol_atoms": {"50 K": 9.2, "100 K": 14.8, "200 K": 19.7, "298 K": 22.0, "600 K": 24.1, "1000 K": 24.6}, "isochoric_specific_heat_at_298_K_J_per_g_K": 0.363, "mean_on_site_force_constant_N_per_m": {"Cs": 30, "U": 627, "F": 107}, "rms_displacement_along_one_axis_at_298_K_Å": null, "rms_displacement_along_one_axis_at_0_K_Å": null, "rms_displacement_by_axis_at_298_K_Å": null}, "structure": {"cell": {"a": 8.018, "c": 8.304}, "sites": [["Cs", "3a", 0, 0, 0], ["U", "3b", 0, 0, 0.5], ["F", "18f", 0.0462, 0.2268, 0.6506]], "relaxed_in": "r²SCAN+U (U = 1 eV on uranium)", "starting_structure": "a measured one from the Crystallography Open Database"}, "ground_state": {"method": "r²SCAN+U", "program": "dft", "energy_above_hull_meV_per_atom": 0, "magnetic_order": "ferromagnetic", "kind_of_order_is_decided_in_this_method": false}, "notes_on_the_results": {"notes": ["No mode is imaginary at the wavevectors that were calculated. Between them the interpolation dips to 17i cm⁻¹ in a few modes, which is probably its own error. Calculated directly at q = (0, 0, 3/5), where it gave 16i, the lowest mode is 17 cm⁻¹.", "The optical frequencies at Γ are without the shift of the longitudinal modes, which takes none above the highest.", "The zone's boundary is listed only where a wave doubles the cell. The softest mode there has 49% of its kinetic energy on U, 30% on Cs and 20% on F, and moves the atoms mostly along c.", "The displacements are unsettled and may be far off, and the sums at 50 to 200 K are less sure than the rest, since they rest on the longest waves, which the interpolation makes too soft.", "The forces are those of its calculated ferromagnetic order at 0 K.", "The dispersion's lines are in the reciprocal axes of the conventional cell, and run from Γ up to the wave that doubles the primitive cell. A point with * is interpolated, which is least sure for the lowest branches, and can make a real mode imaginary. At ζ = 0 the longitudinal modes have their shift for that direction. Here the interpolation may well make the lowest modes too soft.", "The remaining notes are on the crystal's structure and ground state.", "The magnetic order is undecided, since the lowest states are too close to rank with confidence."]}, "run_times": {"this_property": ["r²SCAN+U single point, 2 runs (8 atoms, spin-polarised): 24 s (128 k-points) and 27 s (5×5×5 k-mesh) on 4 vCPUs (AMD EPYC).", "r²SCAN+U single point, 46 runs (spin-polarised): from 27 s (8 atoms, 128 k-points) to 2.9 min (40 atoms, 25 k-points) on 16 vCPUs (AMD EPYC), summing to 46 min.", "PBEsol+U single point, 5 runs (8 atoms, spin-polarised): from 6 s (54 k-points, light settings) to 39 s (250 k-points) on 4 vCPUs (AMD EPYC), summing to 76 s.", "PBEsol+U search for the lowest filling of the orbitals, 2 runs (8 atoms, 3×3×3 k-mesh, spin-polarised, light settings): 5 to 34 s each on 4 vCPUs (AMD EPYC).", "PBEsol+U relaxation (8 atoms, 81 k-points, spin-polarised, 6 steps): 52 s on 4 vCPUs (AMD EPYC).", "PBEsol+U single point with band energies, 2 runs (8 atoms, 250 k-points, spin-polarised): 38 s (bands at 48 k-points) and 40 s (bands at 81 k-points) on 4 vCPUs (AMD EPYC).", "PBEsol+U DFPT permittivity and Born charges with their ground state (8 atoms, 81 k-points, spin-polarised): 41 s on 16 vCPUs (AMD EPYC).", "phonopy, phonon spectrum and thermal properties from given force constants (8 atoms): 3 s on 4 vCPUs (AMD EPYC).", "phonopy, phonon density of states from given force constants (8 atoms): 2 s on 4 vCPUs (AMD EPYC).", "phonopy, phonon dispersion from given force constants (8 atoms): 2 s on 4 vCPUs (AMD EPYC).", "Together these used 13 vCPU-hours."]}}